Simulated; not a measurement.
{"reaction": "Mn(hfac)2 + H2O → Mn(OH)(hfac) + Hhfac", "what": "Exchange of hfac in bis(hexafluoroacetylacetonato)manganese with H2O, in the gas", "ligands": {"hfac": "hexafluoroacetylacetonato", "OH": "hydroxo"}, "about": "Each species is calculated as one uncharged molecule in vacuum, in its lowest form found, whatever its form in a real solid, liquid or vapour. Molecules are chosen to fill series, and some have never been made.", "series": ["Exchange of hfac in M(hfac)2 with H2O, in the gas", "Exchange of X in MnX2 with H2O, in the gas"], "method": {"program": "The DFT code, in Gaussian basis sets, with all electrons and scalar relativity (X2C).", "structures": "Shapes, conformers and spins were searched with the learned potential OrbMol-v2. The lowest few of each spin were then relaxed in PBE0-D3(BJ), which also gave the harmonic vibrations. That used x2c-TZVPPall on C and H, and the energies' basis on other atoms.", "energies": "Single points on those structures, each with a search for lower electronic states, in x2c-TZVPPall (quadruple zeta from K on) with added diffuse functions, and with no counterpoise correction. Open shells are unrestricted, and so is a singlet where that lowers it. Each species has the spin that is lowest in ωB97M-V, which is the main method. ωB97M(2) is a double hybrid. Its second-order term can fail badly for a partly filled d shell, above all in the first row.", "thermal_terms": "An ideal gas at 1 bar, of rigid rotors with PBE0-D3(BJ)'s unscaled harmonic vibrations. The entropy of modes under about 100 cm⁻¹ is damped by Grimme's formula. Only one conformer counts, so entropies and free energies of floppy molecules are rough. All the methods share these terms, and the spin–orbit shift.", "charges_and_bond_orders": "Intrinsic charges and spin populations come from the DFT code's own form of intrinsic atomic orbitals, and bond orders are Wiberg–Mayer indices in similar orbitals.", "spin_orbit_coupling": "Only degenerate radicals' first-order lowering is counted, from their PBE0 orbitals, or for a free atom from the DFT code's built-in PBE atom."}, "check_against_measurements": "This reaction counts as unchecked, as the check had too few cases like it. On 30 measured exchange enthalpies (nearly all the mean, per ligand, of replacing all of a centre's halides, methyls or hydrides with HF or water), ωB97M-V is off by a mean of 5 kJ/mol (11%), and passes the marks that were set beforehand.", "check_of_the_search": "Of 139 random reactions that were searched again, with 2.5 times the effort and other random starts, 0 of 263 species and 2 of 32 saddles came out over 4 kJ/mol lower. The largest fall in a barrier was 41 kJ/mol (13%). The reaction enthalpies moved by a mean of 0.1 kJ/mol (0.04%). That leaves out 1 whose repeat hadn't ended.", "products_less_reactants": {"enthalpy_at_298_K_kJ_per_mol": {"ωB97M-V": 125.0, "PBE0-D3(BJ)": 119.9, "r²SCAN-D4": 118.1, "ωB97M(2)": 124.7}, "agreement": "The 4 values agree on its sign. They span 7 kJ/mol, or 6% of ωB97M-V's.", "its_parts_kJ_per_mol": {"ωB97M-V electronic energy": 125.4, "spin–orbit shift": 0.0, "PBE0-D3(BJ) zero-point energy": 4.6, "heating to 298 K": -5.1}, "PBE0-D3(BJ)_entropy_at_298_K_J_per_mol_K": 61, "ωB97M-V_Gibbs_energy_at_1_bar_kJ_per_mol": {"298 K": 107, "500 K": 93, "700 K": 78}, "D3(BJ)_dispersion's_part_of_PBE0's_value_kJ_per_mol": 7.2}, "barrier": {"path": "One step, in the reactant's spin, in which one molecule of the co-reactant binds to the centre, and passes a hydrogen to the leaving ligand's donor atom. No other mechanism was searched, and one may be faster. Any complex of the two reactants isn't calculated here. Where a Lewis acid meets a base such as NH3 or H2O, the barrier from their complex can be higher by 100 kJ/mol or more.", "no_result": "In 32 tries the learned potential OrbMol-v2 found no saddle point that joins these reactants and products. That doesn't show that there is none."}, "species": [{"species": "Mn(hfac)2", "name": "bis(hexafluoroacetylacetonato)manganese", "formula": "C10H2F12MnO4", "spin": "sextet", "⟨S²⟩_in_ωB97M-V": 8.754, "spins_tried": ["doublet", "quartet", "sextet"], "electronic_energies_of_other_low_spins_over_this_one_kJ_per_mol": {"quartet": {"ωB97M-V": 100.3, "PBE0-D3(BJ)": 77.1, "r²SCAN-D4": 18.2, "ωB97M(2)": 66.7}}, "starts_relaxed": {"by the learned potential": 46, "by DFT, until clearly higher": 11}, "in_PBE0-D3(BJ)": {"bonds_to_the_centre": [{"ligand": "hfac", "count": 2, "binds": "by 2 of its 2 possible donor atoms", "distances_Å": {"Mn–O": [2.03, 2.03]}, "sum_of_those_bonds'_orders": 0.54, "ligand's_intrinsic_charge_e": -0.72}], "angles_degrees": {"O–Mn–O": [88, 121]}, "centre's_charge_e": {"intrinsic": 1.44, "Bader": 1.56}, "centre's_intrinsic_spin_population": 4.76, "dipole_moment_D": 0.01, "highest_filled_level_eV": -7.75, "orbital_gap_eV": 4.3, "zero_point_energy_kJ_per_mol": 352.9, "entropy_at_298_K_J_per_mol_K": 739, "strongest_harmonic_infrared_bands_[cm⁻¹,km/mol]": [[1202, 861], [1242, 1038], [1281, 934], [1530, 732], [1696, 1015]], "atoms_Å": "Mn 0.000 0.000 0.000; F 2.167 -3.122 -2.759; C 0.874 -3.373 -2.564; F 0.720 -4.692 -2.462; F 0.202 -2.960 -3.637; C 0.379 -2.619 -1.317; O 0.513 -1.376 -1.402; C -0.145 -3.354 -0.257; C -0.612 -2.746 0.906; C -1.177 -3.635 2.027; F -1.143 -4.932 1.721; F -0.472 -3.457 3.143; F -2.442 -3.302 2.275; O -0.637 -1.524 1.179; H -0.192 -4.427 -0.339; F -2.387 3.484 -2.045; C -2.146 3.680 -0.750; F -1.879 4.973 -0.571; F -3.253 3.390 -0.069; C -0.996 2.767 -0.289; O -1.229 1.548 -0.460; C 0.145 3.354 0.253; C 1.227 2.597 0.695; C 2.448 3.329 1.281; F 2.302 4.653 1.280; F 2.648 2.937 2.538; F 3.535 3.033 0.572; O 1.353 1.350 0.683; H 0.192 4.427 0.333"}}, {"species": "H2O", "name": "water", "formula": "H2O", "smiles": "O", "spin": "singlet"}, {"species": "Mn(OH)(hfac)", "name": "(hexafluoroacetylacetonato)(hydroxo)manganese", "formula": "C5H2F6MnO3", "spin": "sextet", "⟨S²⟩_in_ωB97M-V": 8.756, "spins_tried": ["doublet", "quartet", "sextet"], "starts_relaxed": {"by the learned potential": 46, "by DFT, until clearly higher": 9}, "in_PBE0-D3(BJ)": {"bonds_to_the_centre": [{"ligand": "OH", "count": 1, "distances_Å": {"Mn–O": 1.83}, "bond_order": 0.66, "relaxed_force_constant_N_per_m": 309, "ligand's_intrinsic_charge_e": -0.66}, {"ligand": "hfac", "count": 1, "binds": "by 2 of its 2 possible donor atoms", "distances_Å": {"Mn–O": [2.034, 2.045]}, "sum_of_those_bonds'_orders": 0.51, "ligand's_intrinsic_charge_e": -0.73}], "angles_degrees": {"O–Mn–O": [87, 131, 143]}, "centre's_charge_e": {"intrinsic": 1.39, "Bader": 1.49}, "centre's_intrinsic_spin_population": 4.79, "dipole_moment_D": 1.36, "highest_filled_level_eV": -7.49, "orbital_gap_eV": 4.27, "zero_point_energy_kJ_per_mol": 209.3, "entropy_at_298_K_J_per_mol_K": 542, "strongest_harmonic_infrared_bands_[cm⁻¹,km/mol]": [[1202, 501], [1242, 497], [1280, 476], [1527, 359], [1705, 429]], "atoms_Å": "Mn 0.000 0.000 0.000; O 0.547 -1.523 0.854; H 0.544 -2.405 0.488; F -0.760 5.320 0.119; C -0.344 4.259 0.811; F 0.919 4.471 1.173; F -1.086 4.169 1.913; C -0.445 2.951 0.005; O -0.058 1.942 0.636; C -0.938 3.005 -1.297; C -1.053 1.859 -2.076; C -1.603 1.989 -3.507; F -2.698 1.243 -3.641; F -0.696 1.558 -4.382; F -1.918 3.245 -3.823; O -0.757 0.682 -1.760; H -1.235 3.955 -1.709"}}, {"species": "Hhfac", "name": "hexafluoroacetylacetone (enol)", "formula": "C5H2F6O2", "smiles": "O=C(/C=C(\\O)C(F)(F)F)C(F)(F)F", "spin": "singlet"}], "run_times": ["search over shapes, conformers and spins, with the learned potential OrbMol-v2, 4 runs (3 to 29 atoms): 13 to 212 s each on 4 vCPUs (AMD EPYC, Intel Xeon).", "PBE0-D3(BJ) relaxations and vibrations, in the DFT code (29 atoms): 16,058 s on 16 vCPUs (AMD EPYC).", "single points in four functionals, with PBE0's charges and bond orders, in the DFT code, 2 runs (29 atoms): 562 to 1,438 s each on 16 vCPUs (AMD EPYC).", "PBE0-D3(BJ) relaxations and vibrations, in the DFT code (3 atoms): 7 s on 4 vCPUs (AMD EPYC).", "single points in four functionals, with PBE0's charges and bond orders, in the DFT code (3 atoms): 13 s on 4 vCPUs (AMD EPYC).", "PBE0-D3(BJ) relaxations and vibrations, in the DFT code, 2 runs (15 to 17 atoms): 81 to 5,041 s each on 8 vCPUs (AMD EPYC).", "single points in four functionals, with PBE0's charges and bond orders, in the DFT code, 2 runs (15 to 17 atoms): 58 to 299 s each on 8 vCPUs (AMD EPYC).", "search for the saddle point, with the learned potential OrbMol-v2 (32 atoms): 920 s on 4 vCPUs (Intel Xeon)."]}